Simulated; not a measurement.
{"formula": "Ba2Hf3O8", "space_group": "C2/m", "property": "electronic permittivity and Born charges", "method": {"name": "HSE06 perturbation theory, with the ions held, on the structure from r²SCAN", "program": "dft", "known_error": "In our tests of HSE06 on 19 crystals without moments, the electronic permittivity was typically 2% from the measured one, and at worst 35% too low."}, "notes": ["The indices and the reflectance, at normal incidence, hold well below the gap and above the vibrations, and the polarisability is by Clausius and Mossotti's relation. A single permittivity is a mean over directions, and the single index and the reflectance follow from the mean electronic permittivity. The principal indices are listed lowest first, and the birefringence is their spread.", "Tensors have x along a and y in the plane of a and b, and a Born tensor is that of the atom at its site's listed position, with a row for each direction of the field. An element's sites are numbered in the structure's order.", "The structure's stability wasn't tested in HSE06.", "The values leave out spin–orbit coupling.", "The remaining notes are on the crystal's structure and ground state.", "The gap in r²SCAN is typically 20 to 30% too narrow, by our tests."], "values": {"electronic_permittivity": 3.43, "refractive_index": 1.85, "principal_refractive_indices": [1.786, 1.873, 1.891], "birefringence": 0.105, "reflectance_below_the_gap": 0.089, "electronic_polarisability_Å3_per_formula_unit": 22.8, "electronic_permittivity_tensor": [[3.2, 0, -0.05], [0, 3.58, 0], [-0.05, 0, 3.5]], "born_charges_e": [{"site": "Ba", "mean": 2.77, "tensor": [[3.3, 0, 0.34], [0, 2.41, 0], [0.43, 0, 2.59]]}, {"site": "Hf1", "mean": 4.84, "tensor": [[4.27, 0, -1.6], [0, 4.59, 0], [-1.87, 0, 5.65]]}, {"site": "Hf2", "mean": 4.56, "tensor": [[3.01, 0, 0], [0, 5.85, 0], [0, 0, 4.83]]}, {"site": "O1", "mean": -2.47, "tensor": [[-1.84, 0, 0.02], [0, -2.63, 0], [0.03, 0, -2.96]]}, {"site": "O2", "mean": -2.35, "tensor": [[-2.33, 0, 0.43], [0, -3.33, 0], [0.47, 0, -1.4]]}, {"site": "O3", "mean": -2.46, "tensor": [[-2.14, -0.61, 0], [-0.66, -2.3, 0.28], [0, 0.3, -2.95]]}]}, "structure": {"cell": {"a": 12.556, "b": 6.561, "c": 5.521, "beta": 110.33}, "sites": [["Ba", "4i", 0.2811, 0, 0.8343], ["Hf", "2a", 0, 0, 0], ["Hf", "4h", 0, 0.2616, 0.5], ["O", "4i", 0.0907, 0, 0.402], ["O", "4i", 0.3995, 0, 0.5268], ["O", "8j", 0.0947, 0.2153, 0.8855]], "relaxed_in": "r²SCAN", "starting_structure": "a calculated one from the Alexandria database"}, "ground_state": {"method": "r²SCAN", "program": "dft", "energy_above_hull_meV_per_atom": 104, "magnetic_order": "none"}, "run_times": {"this_property": ["HSE06 single point (13 atoms, 16 k-points): 15 s on 16 vCPUs (AMD EPYC).", "HSE06 DFPT permittivity and Born charges with their ground state (13 atoms, 16 k-points): 5.4 min on 16 vCPUs (AMD EPYC).", "Together these used 91 vCPU-minutes."]}}